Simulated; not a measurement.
{"guest": "As", "face": "CoSi₂(110)", "about": "As in place of Si, from the face inwards. That bears on whether it gathers at the face of a growing film of CoSi2, or is buried in it. The face was cut from the crystal with a = 5.35 Å, with Co and Si outermost.", "method": "Plane-wave PAW DFT in VASP 6.6.1, with its usual datasets at 450 eV. rev-vdW-DF2 made the structures, from the proposals of the learned potential PET-MAD. RPBE, BEEF-vdW and r²SCAN+rVV10 are single points on those, with all lengths scaled to each one's own lattice. The face is an ideal one, in a small cell with no other defect, and energies are electronic unless they say otherwise. The slab is Co24Si48, 9.5 Å thick with its lowest 24 atoms held, in a cell of 0.81 nm² by 23 Å. Its k-mesh is 2×2 shifted for structures and 4×4 shifted for energies, which are extrapolated from a Gaussian smearing of 0.2 eV, and have a dipole correction. The slab's runs have no spin, and each state was tested for a magnet from one start in rev-vdW-DF2. Against rev-vdW-DF2's, lengths are +0.7% in RPBE, +0.2% in BEEF-vdW, -0.7% in r²SCAN+rVV10. The guest is counted from AsH3 less 3/2 H2, in the gas, and the atom that it replaces from solid Si, which needn't be in equilibrium with this compound.", "search": "One Si atom was replaced in each of 3 of its planes. At each site, PET-MAD relaxed 32 starts up to 1.5 Å off the site, and DFT the lowest one or two that stayed within 2.4 Å of it and left the other atoms on theirs. Any structure in which whole planes of the film had slid was set aside, even if lower, since these values are for the unfaulted film. The guest may be lower between the atoms, on top of the face, or where a neighbour has filled the site, none of which is sought here, and nor is any barrier.", "known_errors": ["Our check against measurements, mostly quoted ones, had only lone atoms in pure metals, with no halogen and only two on a lattice site. It added the interstitials' zero-point energies. For the deepest H's energy against the enthalpy of solution in the bulk, in 14 cases (H), rev-vdW-DF2 was off by a mean 0.11 eV (24% of their mean size), and by 21% in the changes between them, which met our mark. The first figure is 42% in RPBE, 52% in BEEF-vdW and 23% in r²SCAN+rVV10. For the face's state against the deepest, beside the enthalpy of segregation, in 15 cases (C, S, Si and H), rev-vdW-DF2 was off by a mean 0.29 eV (23% of their mean size), and by 56% in the changes between them, which missed our mark. The first figure is 25% in RPBE, 25% in BEEF-vdW and 30% in r²SCAN+rVV10. Those on a lattice site were off by 0.70 eV (50%) and 0.75 eV (79%), against measurements that we had marked beforehand as weak.", "In random samples, the differences between a case's states and tops moved by a mean 0.01 eV (1% of their mean size) and at most 0.10 eV, in 174 cases, with two more k-points each way in rev-vdW-DF2. Lone atoms' formation energies then moved by a mean 0.01 eV (1% of their mean size) and at most 0.14 eV, in 171 cases. The Bader charges' grid wasn't tested.", "Our DFT code, a second code with its own datasets, differed on the energies between states and tops by a mean 0.02 eV (1% of their mean size) and at most 0.14 eV, in 122 cases, and in r²SCAN+rVV10 by a mean 0.02 eV (1% of their mean size) and at most 0.15 eV, in 122 cases. It didn't repeat the formation energies.", "On lattice sites, a larger slab moved those differences in rev-vdW-DF2 by a mean 0.11 eV (13% of their mean size) and at most 0.53 eV, in 18 cases, and the formation energies by a mean 0.09 eV (5% of their mean size) and at most 0.59 eV, in 20 cases.", "Between the atoms, a larger slab moved those differences in rev-vdW-DF2 by a mean 0.08 eV (4% of their mean size) and at most 0.37 eV, in 9 cases, and the formation energies by a mean 0.05 eV (4% of their mean size) and at most 0.20 eV, in 9 cases.", "With three times the starts, on the same potential, 1 of 119 states and 1 of 15 tops were new or over 0.05 eV lower."], "sites": [{"site_under_the_outermost_atoms_Å": 0.0, "the_guest_lies": "in the site", "formation_energy_eV": {"rev-vdW-DF2": -1.15, "RPBE": -0.69, "BEEF-vdW": -1.06, "r²SCAN+rVV10": -1.04, "range": "0.46 eV, 47% of their mean size", "signs": "agree"}, "energy_over_that_at_3.8_Å_eV": {"rev-vdW-DF2": -1.14, "RPBE": -1.16, "BEEF-vdW": -1.19, "r²SCAN+rVV10": -1.19, "range": "0.05 eV, 4% of their mean size", "signs": "agree"}, "in_rev-vdW-DF2": {"move_off_the_site_Å": 0.38, "height_over_the_clean_face's_outermost_atoms_Å": 0.3, "nearest_neighbours_Å": {"Co": [2.42, 2.42, 2.5], "Si": [2.54, 2.85, 2.9, 2.9]}, "bader_charge_e": -0.2, "largest_move_of_a_film_atom_Å": 0.04, "it_and_its_neighbours_Å": "As 0.00 0.00 0.30; Co 2.40 0.10 -0.02; Co -0.70 2.29 -0.02; Co -0.66 -0.94 -1.91; Si -1.45 -2.06 -0.04; Si 1.64 2.31 -0.05; Si -1.45 1.22 -1.89; Si 1.64 -0.96 -1.89"}}, {"site_under_the_outermost_atoms_Å": 1.9, "the_guest_lies": "in the site", "formation_energy_eV": {"rev-vdW-DF2": -0.02, "RPBE": 0.48, "BEEF-vdW": 0.13, "r²SCAN+rVV10": 0.18, "range": "0.50 eV, 247% of their mean size", "signs": "too near zero to tell"}, "energy_over_that_at_3.8_Å_eV": {"rev-vdW-DF2": -0.01, "RPBE": 0.01, "BEEF-vdW": 0.0, "r²SCAN+rVV10": 0.04, "range": "0.05 eV, of values near zero", "signs": "too near zero to tell"}, "in_rev-vdW-DF2": {"move_off_the_site_Å": 0.05, "height_over_the_clean_face's_outermost_atoms_Å": -1.83, "nearest_neighbours_Å": {"Co": [2.29, 2.32, 2.32, 2.36], "Si": [2.7, 2.75, 2.75, 2.75, 2.79, 2.79]}, "bader_charge_e": -0.06, "largest_move_of_a_film_atom_Å": 0.17, "it_and_its_neighbours_Å": "As 0.00 0.00 -1.83; Co -0.76 -1.08 0.04; Co 2.32 0.01 -1.95; Co -0.76 2.19 -1.95; Co -0.77 -1.08 -3.78; Si -1.56 -2.20 -1.85; Si 1.65 -1.05 0.11; Si -1.54 1.20 0.11; Si 1.59 2.25 -1.86; Si 1.58 -1.10 -3.84; Si -1.56 1.13 -3.84"}}, {"site_under_the_outermost_atoms_Å": 3.8, "the_guest_lies": "in the site", "formation_energy_eV": {"rev-vdW-DF2": -0.01, "RPBE": 0.47, "BEEF-vdW": 0.13, "r²SCAN+rVV10": 0.14, "range": "0.48 eV, 256% of their mean size", "signs": "too near zero to tell"}, "in_rev-vdW-DF2": {"move_off_the_site_Å": 0.01, "height_over_the_clean_face's_outermost_atoms_Å": -3.8, "nearest_neighbours_Å": {"Co": [2.29, 2.32, 2.32, 2.32], "Si": [2.72, 2.72, 2.73, 2.74, 2.78, 2.78]}, "bader_charge_e": -0.1, "largest_move_of_a_film_atom_Å": 0.09, "it_and_its_neighbours_Å": "As 0.00 0.00 -3.80; Co -0.77 -1.09 -1.94; Co 2.32 0.01 -3.77; Co -0.77 2.19 -3.77; Co -0.78 -1.10 -5.70; Si 1.58 -1.11 -5.72; Si -1.57 1.12 -5.72; Si -1.58 -2.23 -3.79; Si 1.58 2.24 -3.78; Si -1.56 1.12 -1.79; Si 1.58 -1.10 -1.79"}}], "run_times": ["rev-vdW-DF2 single points on a crystal at several volumes in VASP, 2 runs (2 to 3 atoms): 390 to 395 s each on 16 vCPUs (AMD EPYC).", "RPBE single points on a crystal at several volumes in VASP, 2 runs (2 to 3 atoms): 23 to 37 s each on 16 vCPUs (AMD EPYC).", "BEEF-vdW single points on a crystal at several volumes in VASP, 2 runs (2 to 3 atoms): 395 to 445 s each on 16 vCPUs (AMD EPYC).", "r²SCAN+rVV10 single points on a crystal at several volumes in VASP, 2 runs (2 to 3 atoms): 148 to 367 s each on 16 vCPUs (AMD EPYC).", "a search with the learned potential PET-MAD, 4 runs (72 atoms): 59 to 108 s each on 16 vCPUs (AMD EPYC, Intel Xeon).", "rev-vdW-DF2 relaxation of a slab in VASP, with the learned potential PET-MAD choosing the steps, 5 runs (72 atoms): 367 to 778 s each on 16 vCPUs (AMD EPYC).", "rev-vdW-DF2 single point on a slab in VASP, with Bader's charges by critic2, 4 runs (72 atoms): 489 to 645 s each on 16 vCPUs (AMD EPYC, Intel Xeon).", "RPBE, BEEF-vdW and r²SCAN+rVV10 single points on a slab in VASP, 4 runs (72 atoms): 2,186 to 3,196 s each on 16 vCPUs (AMD EPYC, Intel Xeon).", "rev-vdW-DF2 test for spin in VASP, 4 runs (72 atoms): 549 to 1,409 s each on 16 vCPUs (AMD EPYC, Intel Xeon).", "rev-vdW-DF2 relaxation of a molecule, and its single points in four functionals, in VASP, 2 runs (2 to 4 atoms): 132 to 254 s each on 16 vCPUs (AMD EPYC)."]}